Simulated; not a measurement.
{"formula": "NiSb(PO4)2", "space_group": "P2_1/m", "property": "effective masses", "method": {"name": "r²SCAN+U without spin–orbit coupling or phonons, as the bare bands' conductivity masses, averaged over each edge's carriers at 300 K", "program": "The DFT code and BoltzTraP2 26.3.1"}, "notes": ["A carrier's mass is the harmonic mean over directions.", "The distance to the next band is the least at one k-point, among the states within 0.1 eV of the edge.", "The masses are averaged over magnetic domains.", "Spin–orbit coupling on its heavy atoms can change the masses markedly.", "The moments are held in their order, which a real crystal may have lost at 300 K. Another order, even of nearly the same energy, can halve or double a heavy mass.", "Values are capped at 50 mₑ. A heavier mass is only rough, and the interpolation's noise can make it far too light.", "These masses can depend strongly on the U, and with the same U two codes differed by a quarter in one of our tests. Real carriers in such a crystal may hop as small polarons, which are left out.", "The remaining notes are on the crystal's structure and ground state.", "In our tests on oxides of divalent Mn or Ni, the gap in r²SCAN with a U was mostly too narrow, by up to 1.8 eV.", "r²SCAN+U can choose the wrong magnetic order, or give one to a crystal that really has none."], "caution": "Some of these results are doubtful; see the notes after them.", "structure": {"cell": {"a": 4.794, "b": 6.113, "c": 9.815, "beta": 93.14}, "sites": [["Ni", "2e", 0.0892, 0.25, 0.2261], ["Sb", "2e", 0.4214, 0.25, 0.714], ["P", "2e", 0.6506, 0.25, 0.4112], ["P", "2e", 0.8763, 0.25, 0.9106], ["O", "2e", 0.1883, 0.25, 0.882], ["O", "2e", 0.3372, 0.25, 0.392], ["O", "2e", 0.7348, 0.25, 0.5646], ["O", "2e", 0.8418, 0.25, 0.0607], ["O", "4f", 0.282, 0.5552, 0.1668], ["O", "4f", 0.209, 0.5553, 0.6627]], "relaxed_in": "r²SCAN+U (U = 2.4 eV on Ni)", "starting_structure": "a calculated one from the Materials Project"}, "values": {"electron_mass_mₑ": 1.5, "electron_masses_by_direction_mₑ": {"along b": 0.56, "at 8° from the normal to the ab plane": 8.5, "at 8° from a": 16}, "electron_density_of_states_mass_mₑ": 4.1, "effective_density_of_conduction_states_at_300_K_per_cm3": 2.1e+20, "distance_to_the_next_conduction_band_of_its_spin_eV": 0.18, "hole_mass_mₑ": 3.5, "hole_masses_by_direction_mₑ": {"along b": 1.5, "at 2° from the normal to the bc plane": 5.1, "at 2° from c": "over 50"}, "hole_density_of_states_mass_mₑ": 7.0, "effective_density_of_valence_states_at_300_K_per_cm3": 4.6e+20, "distance_to_the_next_valence_band_of_its_spin_eV": 0.19}, "ground_state": {"method": "r²SCAN+U", "program": "dft", "energy_above_hull_meV_per_atom": 118, "magnetic_order": "antiferromagnetic"}, "notes_on_the_results": {"notes": ["Holes: 1.54 mₑ along b, 5.11 at 2° from the normal to the bc plane and 50 at 2° from c, with a harmonic mean of 3.47. Their density-of-states mass, with all bands and valleys, is 6.96 mₑ. At the edge's own wavevector, the next band of its spin lies 0.54 eV lower. Among the states within 0.1 eV of the edge, that vertical distance falls to about 0.19 eV.", "The gap of these bands, 0.33 eV, is well under HSE06's, 1.05, but HSE06 can overstate the gaps of such compounds, so either may be the nearer.", "The real crystal may be a metal, without these band edges.", "The magnetic cell is twice as large as the crystal's primitive cell. That folds the bands, so the next band can be the same one, brought from another wavevector.", "The remaining notes are on the crystal's structure and ground state.", "In its magnetic order, a distortion strains the crystal by up to 0.2% and shifts atoms by up to 0.03 Å, which is averaged out in the structure that is given."], "on_the_method": {"known_error": "We have no test on magnets or on bands as narrow as its holes', whose masses depend strongly on the functional and the U, and whose real carriers often hop as small polarons."}}, "run_times": {"this_property": ["r²SCAN+U single point with band energies, 7 runs (48 atoms, 64 k-points, spin-polarised): from 47 s (bands at 2 k-points) to 5.1 min (bands at 320 k-points) on 16 vCPUs (AMD EPYC), summing to 21 min.", "BoltzTraP2, band interpolation and Boltzmann transport (48 atoms, 8 bands, 679 irreducible k-points): 26 s on 4 vCPUs (AMD EPYC).", "Together these used 5.6 vCPU-hours."]}}